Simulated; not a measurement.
{"formula": "Cd3O2S", "space_group": "Cc", "property": "point defect", "of": {"defect": "O on S's site"}, "method": {"name": "r²SCAN supercell at one k-point, searched from several starting structures in PBEsol, corrected for its size, and set against HSE06's band edges", "program": "VASP 6.6.1, with our DFT code for the band edges and the permittivity, and pydefect 0.10.1 for the correction"}, "notes": ["Charges from +2 to −2 were calculated, in a supercell of 48 atoms whose images lie 9.9 Å apart. There, at one mean-value k-point, away from Γ, VASP relaxed 15 defect structures with PBEsol, and then, with r²SCAN, the best at each charge that the defect held. A relaxation stops, often at its first step in the second functional, once it is predicted to gain under 4 meV more in the first or 8 meV in the second, and that gain is counted. One that runs out of steps may have up to 50 meV left. The size correction (after Kumagai and Oba) uses a static permittivity of 10.9 to 11.1 by axis, from our DFT code's perturbation theory with r²SCAN. That functional gives this crystal a direct gap of only 0.42 eV, so the permittivity is a rough one, from a coarse k-mesh that avoids the points of high symmetry.", "An electron that might trap itself beside it wasn't sought. Only the nearest neighbours are listed, so longer bonds may be left out.", "The remaining notes are on the crystal's structure and ground state.", "The gap of an oxide of Zn, Cd, In or tetravalent Sn in r²SCAN is often half the real one."], "caution": "Some of these results are doubtful; see the notes after them.", "values": {"stable_charges": null, "transition_levels": null, "formation_energy_with_fermi_level_at_valence_band_top_eV": null, "formation_energy_with_fermi_level_in_mid_gap_eV": null}, "structure": {"cell": {"a": 6.493, "b": 11.371, "c": 6.449, "beta": 108.76}, "sites": [["Cd", "4a", 0, 0.0804, 0], ["Cd", "4a", 0.0561, 0.2263, 0.5059], ["Cd", "4a", 0.0568, 0.3956, 0.0427], ["O", "4a", 0.4116, 0.2587, 0.6427], ["O", "4a", 0.4101, 0.4185, 0.1387], ["S", "4a", 0.4112, 0.0903, 0.1324]], "relaxed_in": "r²SCAN", "starting_structure": "a calculated one from the Alexandria database"}, "ground_state": {"method": "r²SCAN", "program": "our DFT code", "energy_above_hull_meV_per_atom": 88, "magnetic_order": "none"}, "notes_on_the_results": {"notes": ["The band edges are HSE06's, by our DFT code, 1.1 eV apart. Aligned by the mean electrostatic potential, HSE06's valence-band top lies 0.50 eV below r²SCAN's, and its conduction-band bottom 0.24 eV above r²SCAN's, whose gap is 0.41 eV with the supercell's settings. Unless it is said below, a deep level stays put while those edges move, so its depth changes by that edge's shift.", "The defect's levels aren't settled, since at a charge of +2 the whole cell rearranged. Started from the same rearrangement, the perfect supercell gains nothing that matters in PBEsol, so the rearrangement is the defect's own, and reaches too far for this cell.", "The study goes on without counting those runs of the defect, so none of the numbers below is settled. That leaves no calculated state at a charge of +2, though one there may be stable. It may lie far lower, so any formation energy below may be far too high, and any charge beyond those that were calculated is a guess. The states that are counted give no level in the gap.", "At a charge of 0, it has 4 Cd at 2.23 to 2.26 Å, where S had 4 Cd at 2.51 to 2.55 Å.", "Formation energy, not settled: 0.12 eV with the Fermi level in mid-gap (0.12 eV at the valence-band top and 0.12 eV at the conduction-band bottom), under the conditions of growth that favour the defect most, with chemical potentials, counted from the elements at 0 K, of −2.51 eV for O and −1.62 eV for S, in equilibrium with solid CdO from the Materials Project and solid CdS from the Materials Project. These energies put the crystal 88 meV per atom above its competing phases of other formulas, so it is taken as level with them, which narrows the chemical potentials' range or fixes them.", "At a charge of +2 at least one starting structure didn't settle, or rearranged the whole cell, and is left out.", "These further numbers aren't settled. A state at a charge of +2 isn't counted, since the whole cell rearranged. If it is counted, then by r²SCAN's own states, at +2 and 0, the uncounted state at a charge of +2 misses being stable by 1.05 eV."], "on_the_method": {"known_error": "This sort of defect wasn't checked systematically, but donors' levels deeper than 0.1 eV were 0.4 eV from measured ones on average, and anion vacancies' 0.6 eV; formation energies were 0.5 eV off for Schottky and Frenkel pairs, nearly all in halides, and a like calculation of neutral oxygen vacancies was 0.8 eV off."}}, "run_times": {"this_property": ["Our DFT code, r²SCAN single point (12 atoms, 36 k-points): 7 s on 4 vCPUs (AMD EPYC 9R45).", "Our DFT code, HSE06 single point (12 atoms, 80 k-points): 84 s on 16 vCPUs (Intel Xeon).", "Our DFT code, r²SCAN single point with band energies (12 atoms, 100 k-points, bands at 4 k-points): 21 s on 4 vCPUs (Intel Xeon 6975P-C).", "Our DFT code, r²SCAN DFPT permittivity and Born charges with their ground state (12 atoms, 36 k-points): 15 min on 4 vCPUs (Intel Xeon Platinum 8488C).", "Our DFT code, r²SCAN DFPT Γ-point phonons with their ground state (12 atoms, 36 k-points): 75 min on 4 vCPUs (Intel Xeon 6975P-C).", "pydefect, finite-size charge corrections, 13 runs: 2 to 3 s each on 4 vCPUs, summing to 28 s.", "Its runs, timed or not, include those on the perfect crystal, and any on an element, but not those behind its hull of competing phases."]}}